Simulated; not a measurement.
{"fragment": "SiCl3CH2CHCH2", "formula": "SiC3H5Cl3", "face": "IrSi(011)", "about": "Part of a network of reactions for the thermal atomic layer deposition of IrSi on itself. The slab was cut from the crystal at rev-vdW-DF2's lattice (a = 5.556, b = 3.295, c = 6.265 Å), and is 7.4 Å thick, with its lowest 50% of atoms held and Si outermost. In rev-vdW-DF2 it had the lowest surface energy, by only 1 to 3%, of 38 endings of 9 low-index faces that aren't polar, each in its smallest cell, at chemical potentials midway between those of the film's equilibria with its two neighbouring solids. In rev-vdW-DF2's tests of this slab with Cl, CO and an adatom, a finer k-mesh than the energies' moved an energy of adsorption by up to 0.03 eV (1.6%), and more held layers by 0.07 eV (4.1%), where the percentages are of those energies' mean size.", "method": "Plane-wave PAW DFT. rev-vdW-DF2 made the structures and vibrations, from starts that learned potentials proposed, and r²SCAN+rVV10, optB88-vdW and RPBE are single points on those structures. optB88-vdW is close kin to rev-vdW-DF2, so their agreement shows little, and RPBE has no dispersion, so it binds large fragments too weakly. A star marks what is adsorbed. Each fragment is alone in its cell on a clean face, where a film that grows is crowded and rough. Energies are electronic, with no zero-point energy unless they say so. The slab is Ir48Si48, with its lowest 48 atoms held, in a cell of 1.57 nm² by 25 Å, with a dipole correction. Its k-mesh is 2×2 shifted for structures and 2×2 shifted for energies, which are extrapolated from a Gaussian smearing of 0.2 eV. Each energy had a search for lower electronic states. rev-vdW-DF2's also tested for a magnet, and the other methods have spin only where it found one. Free molecules and solids were relaxed in rev-vdW-DF2 too, in cells and meshes of their own, and each method has one cutoff for them and the slab. Atoms count as bonded within 1.22 times the sum of their covalent radii plus 0.1 Å, and hollows of different stacking aren't told apart. Wavenumbers are with the slab held still, so by the reduced mass the stretch of a bond to one of its atoms is too low, by up to about half where that atom is much the lighter.", "search": "The learned potential PET-MAD relaxed 112 starts, which were made by bringing the free molecule down onto the face, so a form that lies behind a barrier isn't among them. It then tried 96 changes to the lowest. Another learned potential relaxed 144 more starts. DFT relaxed 5 of the proposed structures.", "known_errors": ["Against 9 binding energies of H, O and small molecules on Ru, Rh and Ir, derived from measurements, the mean absolute error was 0.33 eV (29% of the mean size) in rev-vdW-DF2, 0.49 (43%) in r²SCAN+rVV10, 0.33 (29%) in optB88-vdW and 0.29 (25%) in RPBE. In rev-vdW-DF2, all of them were too strong. RPBE's error is mostly that of NH₃ and two alkanes, which it binds too weakly or not at all. In rev-vdW-DF2, 7 differences between them of over 0.2 eV (0.61 on average) were 25% off, and 100% had the right sign. So rev-vdW-DF2 missed our pass mark (0.2 eV and 25%, with differences under 50% off and 85% right in sign). Trends between faces are barely tested. No measured case had a halogen, a precursor or a large ligand, or was on Mo or a compound.", "A random 75 early fragments were searched again, about three times as hard and from another seed. In rev-vdW-DF2 that found a state over 0.1 eV lower (3% of a mean formation energy) in 6 of them, by at most 0.8 eV. The larger ones among them had had about 50 to 65 starts on PET-MAD, where later ones have 112."], "adsorption_energy_eV": {"reaction": "SiCl3CH2CHCH2(g) → SiCl3CH2CHCH2*", "rev-vdW-DF2": -1.31, "r²SCAN+rVV10": -1.6, "optB88-vdW": -1.3, "RPBE": -0.09, "range": "1.51 eV, 140% of their mean size (0.30 eV without RPBE)", "signs": "agree"}, "formation_energy_eV": {"reaction": "3 CH4(g) + SiH4(g) + 3 HCl(g) → SiCl3CH2CHCH2* + 7 H2(g)", "rev-vdW-DF2": -0.88, "r²SCAN+rVV10": -0.94, "optB88-vdW": -0.99, "RPBE": 1.04, "range": "2.03 eV, 211% of their mean size (0.11 eV without RPBE)", "signs": "differ, but only by RPBE's"}, "desorption": {"about": "Whole, by detailed balance with an ideal gas, assuming that every collision sticks with no barrier, on 15 sites a nm². It may react sooner. The adsorbate's atoms vibrate harmonically on a rigid slab, with imaginary modes and those under 50 cm⁻¹ raised to that, which understates the entropy of what is loosely bound.", "°C": [200, 300, 400], "rev-vdW-DF2_zero_point_change_on_adsorbing_eV": 0.03, "free_energy_of_adsorption_at_10_Pa_eV": {"rev-vdW-DF2": [0.2, 0.51, 0.82], "r²SCAN+rVV10": [-0.09, 0.22, 0.52], "optB88-vdW": [0.21, 0.52, 0.83]}, "log10_rate_constant_per_s": {"rev-vdW-DF2": [5.9, 8.2, 9.8], "r²SCAN+rVV10": [2.8, 5.7, 7.6], "optB88-vdW": [6.0, 8.3, 9.9], "range": [3.2, 2.6, 2.3]}, "unbound_at_this_structure_or_too_weakly_bound_for_a_rate_in": ["RPBE"]}, "in_rev-vdW-DF2": {"bonded": "C to 1 Si; C to 1 Ir", "bonds_to_the_slab_Å": {"C1–Si(s)": [1.89], "C4–Ir(s)": [2.21]}, "own_bonds_Å": {"C1–C4": 1.54, "C4–C6": 1.52, "C6–Si9": 1.87, "Si9–Cl10": 2.06, "Si9–Cl11": 2.05, "Si9–Cl12": 2.05}, "bader_charge_e": -0.74, "bader_charges_e": {"C1": -0.65, "C4": -0.08, "C6": -0.69, "Si9": 2.79, "Cl10": -0.74, "Cl11": -0.73, "Cl12": -0.73}, "work_function_eV": {"clean": 4.95, "with_it": 5.04}, "d_band_centre_of_the_bonded_atoms_when_clean_eV": -2.08, "largest_move_of_a_slab_atom_Å": 0.25, "wavenumbers_cm-1": "12 20 25 70 84 95 142 160 172 222 247 258 384 422 502 545 573 619 697 707 750 873 991 1030 1075 1096 1153 1179 1278 1360 1375 2831 2878 2932 2941 2996", "poses_and_their_eV_above_it_on_the_structures_mesh": [["C to 1 Si; C to 1 Ir", 0.0], ["C to 1 Si; C to 1 Ir", 0.04], ["C to 1 Ir; C to 1 Si", 0.05]], "structure_Å": "C1 0.00 0.00 1.94; H2 -0.03 -0.86 2.62; H3 -0.49 0.86 2.43; C4 1.41 0.37 1.46; H5 2.01 -0.56 1.42; C6 2.16 1.41 2.30; H7 1.50 2.25 2.58; H8 3.01 1.85 1.74; Si9 2.95 0.76 3.86; Cl10 4.33 -0.70 3.36; Cl11 3.94 2.28 4.80; Cl12 1.61 -0.08 5.18; Si(s) -0.74 -0.21 0.22; Ir(s) 1.28 0.97 -0.66"}, "run_times": ["a search for a fragment's poses with the learned potential PET-MAD (108 atoms): 928 s on 16 vCPUs (AMD EPYC).", "relaxations with a learned potential, and not DFT (108 atoms): 32 s on one shared H100.", "rev-vdW-DF2 relaxation of a slab, 6 runs (96 to 108 atoms): 55 to 465 s each on 16 vCPUs (AMD EPYC).", "rev-vdW-DF2 single point on a slab, with a search for lower electronic states, 3 runs (96 to 108 atoms): 29 to 266 s each on 16 vCPUs (AMD EPYC).", "r²SCAN+rVV10 single point on a slab, with a search for lower electronic states, 2 runs (96 to 108 atoms): 116 to 181 s each on 16 vCPUs (AMD EPYC).", "optB88-vdW single point on a slab, with a search for lower electronic states, 2 runs (96 to 108 atoms): 31 to 43 s each on 16 vCPUs (AMD EPYC).", "RPBE single point on a slab, with a search for lower electronic states, 2 runs (96 to 108 atoms): 21 to 148 s each on 16 vCPUs (AMD EPYC, Intel Xeon).", "rev-vdW-DF2 force constants of an adsorbate by finite differences in the DFT code, 2 runs (108 atoms): 749 to 871 s each on 16 vCPUs (AMD EPYC)."]}